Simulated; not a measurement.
{"material": "amorphous SiO₂/largely crystalline HfO₂ with an oxide layer of 50% Ge and 50% La, at 3.6×10¹⁴ cations/cm²", "family": "thinner and thicker dipole layers between amorphous silica and largely crystalline hafnia", "design": {"dopant": "La", "codopant": "Ge", "share": 50, "cations": 4}, "added_cations_1e14_per_cm2": {"Ge": 1.81, "La": 1.81}, "method": "Learned potentials made this structure. NEP89 quenched the two films, and PET-MAD relaxed them, and then, with every mass set to 25 u, melted the middle of the stack at 5000 K, held it at 3200 K for 4.5 ps, cooled it to 1400 K in 9 ps and then to 100 K, and relaxed it. r²SCAN at 500 eV (PAW, Γ point, dipole correction) then relaxed it for up to 12 steps, towards 0.12 eV/Å. Atoms tagged 0 stayed where the potentials put them, and those tagged 2 moved as one body. The undoped stacks' and crystalline oxides' values were calculated beforehand in the DFT code, with the same PAW files. A threshold shift is the vacuum step of a blank, which is the same stack with a layer of HfO₂, less this stack's. The blank's layer has as many cations as this one. What HSE06 adds to the blank is taken from a blank with eight. No cell was tested for whether bonds still join the silica to the hafnia.", "check_against_measurements": "At this dose the method failed its check. With La, Al and Y, mean shifts from the blank were 0.165 V off, where predicting no shift gives 0.166, though the three came out in the measured order. From the stack with no layer, which wasn't the check's zero, they were 0.05 V off. The measured values were interpolated or scaled from other doses, and the other elements and quantities are unchecked at this one. No measured shift was compared for Ge. Measured with La alone, in other stacks: −55 mV for each 10¹⁴/cm² (Suarez-Segovia et al., IEEE Electron Device Letters), and −0.35 V from a cap of unknown dose (Sato et al., VLSI Symposium 2008).", "limits": "There is no silicon channel, gate metal or fixed charge, and the layer was put at the interface by hand. The potentials have no explicit long-range electrostatics. PET-MAD's energies favour large dipoles more than r²SCAN's do, so it probably exaggerates differences between layers. The slab's free faces can set its gap. The melt's height is fixed by an assumed volume for each oxide, which the added thickness mostly repeats.", "note": "This is one small glass. Its step scatters from glass to glass by 0.6 to 1.2 V, depending on the layer, so only the mean of many is a prediction. A state's shares are as the DFT code divides it among the atoms, and another division would give other shares.", "zero_of_the_shifts": "The blank only adds HfO₂ to HfO₂, which should shift nothing, yet its vacuum step lies 0.21 ± 0.05 V from that of the stack with no layer, for an unknown cause. So the zero of these shifts is unsure by about that much, and those from the blank were mostly more negative than the measured ones.", "threshold_shift_of_all_cells_V": {"mean": -0.225, "standard_error": 0.069, "cells": 127, "mean_from_the_stack_with_no_layer": -0.007}, "r2SCAN": {"vacuum_step_hafnia_less_silica_eV": -1.764, "slab_gap_eV": 4.422, "highest_filled_state_shares": {"Si": 0.02, "O": 0.94, "Hf": 0.03, "La": 0.01, "Ge": 0.0}, "lowest_empty_state_shares": {"Si": 0.0, "O": 0.44, "Hf": 0.41, "La": 0.0, "Ge": 0.14}, "threshold_shift_V": -0.194, "largest_force_left_eV_per_angstrom": 0.1, "dopants": {"Ge": {"effective_coordination_number": 4.88, "oxygen_bond_angstrom": 1.847, "share_of_its_oxygens_on_Si": 0.0, "share_of_its_oxygens_on_Hf": 1.0}, "La": {"effective_coordination_number": 6.08, "oxygen_bond_angstrom": 2.446, "share_of_its_oxygens_on_Si": 0.31, "share_of_its_oxygens_on_Hf": 0.77}}, "Si_O_Si_bridges": 46, "oxygens_on_one_Si": 5, "O_O_bonds": 0}, "structure_from_the_learned_potentials": {"cell_angstrom": [10.5, 10.5, 28.0], "elements": "Si Si Si O Si O Si O O O O Si Si Si Si O O Si O Si Si O O Si O Si O O Si O O Si O Si O Si Si O Si Si Si O O O O O O O O Si O O O O Si O O O O O O O O O O O O O O O O O O Hf Hf O O O O O O O O O Hf O O O O O O O O Hf O O O Hf O Hf O O Hf O Hf Hf Hf O O O Hf O O Hf Hf O O Hf O O Hf Hf O O O Hf Hf O O Hf Hf O Hf O O O O Hf Hf O O Hf O O O O O La Ge Ge O O O La O", "tags": "10111100011101110101110110100110100001000111000001010100100100000101011121111211211122212221211122121122112222222211222211212111121121211212122111111111111", "positions_angstrom": [[2.887, 6.592, 11.475], [4.583, 10.281, 6.224], [5.598, 5.981, 11.042], [8.797, 10.03, 12.008], [4.846, 0.763, 11.414], [8.324, 3.943, 10.169], [7.96, 3.932, 8.61], [3.571, 0.845, 5.466], [2.392, 4.998, 7.728], [6.776, 6.326, 16.878], [5.885, 6.936, 9.766], [8.432, 6.148, 12.186], [2.43, 1.911, 5.983], [1.591, 8.91, 12.993], [4.389, 3.261, 10.399], [3.706, 0.58, 10.187], [4.439, 0.126, 7.827], [1.724, 3.826, 11.684], [9.932, 1.533, 7.482], [9.217, 3.5, 11.443], [8.011, 0.783, 11.308], [4.389, 6.36, 12.028], [4.771, 2.489, 9.005], [10.231, 9.392, 11.689], [5.266, 4.565, 10.39], [3.667, 1.329, 8.628], [3.063, 6.573, 9.859], [2.744, 3.464, 5.555], [8.448, 7.494, 6.781], [4.809, 2.37, 11.69], [4.53, 0.03, 12.85], [3.612, 7.319, 6.511], [1.823, 5.457, 11.928], [7.721, 10.218, 6.042], [0.664, 5.128, 5.862], [2.115, 6.365, 8.56], [6.062, 6.389, 8.249], [8.489, 2.168, 12.039], [2.249, 4.91, 6.103], [8.604, 1.15, 8.336], [9.87, 1.815, 5.878], [1.056, 10.293, 12.175], [10.416, 8.854, 10.178], [9.004, 6.818, 10.782], [9.361, 3.34, 5.541], [0.924, 1.578, 5.414], [7.606, 2.42, 8.151], [9.434, 7.773, 8.059], [8.337, 8.736, 5.74], [9.944, 7.42, 9.562], [4.711, 6.505, 7.389], [2.792, 3.531, 10.466], [7.852, 10.403, 7.655], [6.438, 0.468, 11.036], [9.651, 4.77, 6.285], [9.295, 4.494, 7.857], [0.643, 6.384, 9.249], [6.132, 10.405, 5.697], [3.072, 6.178, 5.455], [9.155, 4.732, 12.487], [4.128, 8.732, 5.925], [7.008, 7.414, 7.475], [8.808, 6.131, 5.95], [6.715, 4.896, 8.239], [2.352, 7.602, 7.521], [9.489, 8.635, 19.014], [8.712, 0.802, 5.299], [0.1, 8.212, 12.791], [2.51, 1.845, 7.61], [8.831, 0.868, 9.888], [8.365, 6.886, 13.631], [0.281, 3.34, 11.085], [8.64, 1.711, 22.628], [0.547, 5.12, 17.438], [3.143, 10.494, 18.5], [4.573, 5.341, 18.956], [1.966, 1.743, 18.862], [8.61, 3.462, 20.673], [9.376, 6.761, 16.784], [4.762, 1.572, 15.335], [0.955, 8.697, 22.701], [4.554, 8.69, 19.058], [2.013, 0.385, 16.778], [4.761, 10.232, 17.079], [4.764, 5.199, 21.157], [8.643, 8.703, 22.637], [8.607, 10.45, 20.681], [2.064, 3.037, 13.022], [5.884, 3.452, 20.861], [3.394, 1.704, 22.64], [8.612, 6.961, 20.672], [4.492, 1.731, 18.874], [0.64, 6.955, 20.872], [8.345, 3.336, 18.607], [2.036, 8.789, 18.522], [9.755, 5.314, 19.008], [3.395, 8.694, 22.628], [7.354, 6.952, 22.254], [1.976, 5.166, 18.887], [10.02, 5.207, 21.159], [9.735, 1.694, 19.054], [1.667, 6.678, 16.899], [7.348, 3.457, 22.254], [3.36, 6.933, 20.68], [8.324, 6.885, 18.568], [0.522, 1.782, 17.354], [10.02, 8.702, 21.17], [3.354, 10.456, 20.683], [3.355, 3.443, 20.674], [3.393, 5.19, 22.634], [10.02, 1.705, 21.166], [0.953, 1.705, 22.696], [0.95, 5.205, 22.692], [7.351, 10.454, 22.262], [3.061, 7.01, 18.512], [7.298, 0.57, 13.829], [0.632, 3.455, 20.875], [2.104, 10.45, 22.271], [6.204, 8.7, 22.685], [0.633, 10.452, 20.888], [5.71, 1.864, 17.189], [3.102, 3.472, 18.551], [6.199, 5.203, 22.683], [7.126, 8.674, 18.071], [8.64, 5.211, 22.624], [8.811, 0.482, 15.165], [5.657, 10.475, 14.602], [4.304, 7.32, 16.972], [7.188, 1.605, 18.764], [2.103, 6.946, 22.264], [7.909, 7.45, 15.408], [2.038, 9.324, 14.456], [4.763, 1.704, 21.163], [9.712, 0.122, 17.131], [6.201, 1.71, 22.687], [4.586, 3.728, 17.135], [7.231, 0.633, 16.413], [4.771, 8.698, 21.161], [8.353, 10.406, 18.567], [5.879, 10.454, 20.877], [6.957, 3.531, 17.082], [2.104, 3.451, 22.262], [5.886, 6.949, 20.863], [7.215, 5.116, 19.004], [6.207, 8.644, 15.498], [2.58, 8.051, 12.078], [1.748, 3.48, 16.942], [2.356, 1.367, 14.394], [5.454, 8.591, 17.338], [5.906, 4.956, 17.701], [9.734, 3.46, 17.149], [6.875, 5.872, 11.959], [0.056, 1.484, 15.18], [0.755, 8.748, 16.482], [9.098, 9.036, 15.19]]}, "structure_after_r2SCAN": {"cell_angstrom": [10.5, 10.5, 28.0], "elements": "Si Si Si O Si O Si O O O O Si Si Si Si O O Si O Si Si O O Si O Si O O Si O O Si O Si O Si Si O Si Si Si O O O O O O O O Si O O O O Si O O O O O O O O O O O O O O O O O O Hf Hf O O O O O O O O O Hf O O O O O O O O Hf O O O Hf O Hf O O Hf O Hf Hf Hf O O O Hf O O Hf Hf O O Hf O O Hf Hf O O O Hf Hf O O Hf Hf O Hf O O O O Hf Hf O O Hf O O O O O La Ge Ge O O O La O", "tags": "10111100011101110101110110100110100001000111000001010100100100000101011121111211211122212221211122121122112222222211222211212111121121211212122111111111111", "positions_angstrom": [[2.973, 6.718, 11.388], [4.583, 10.281, 6.224], [5.668, 5.959, 11.058], [8.956, 10.066, 11.941], [4.844, 0.788, 11.263], [8.313, 3.941, 10.18], [7.96, 3.932, 8.61], [3.571, 0.845, 5.466], [2.392, 4.998, 7.728], [6.833, 6.879, 16.541], [5.905, 6.916, 9.776], [8.505, 6.219, 12.098], [2.43, 1.911, 5.983], [1.794, 9.061, 12.819], [4.41, 3.325, 10.366], [3.624, 0.589, 10.137], [4.439, 0.126, 7.827], [1.737, 4.102, 11.554], [9.932, 1.533, 7.482], [9.312, 3.567, 11.39], [7.956, 0.812, 11.43], [4.408, 6.293, 11.997], [4.771, 2.489, 9.005], [10.384, 9.483, 11.558], [5.45, 4.502, 10.452], [3.667, 1.329, 8.628], [3.138, 6.628, 9.784], [2.744, 3.464, 5.555], [8.448, 7.494, 6.781], [4.696, 2.371, 11.649], [4.513, 0.091, 12.706], [3.612, 7.319, 6.511], [1.767, 5.727, 11.807], [7.721, 10.218, 6.042], [0.664, 5.128, 5.862], [2.115, 6.365, 8.56], [6.062, 6.389, 8.249], [8.747, 2.202, 12.09], [2.249, 4.91, 6.103], [8.604, 1.15, 8.336], [9.87, 1.815, 5.878], [1.213, 10.418, 11.975], [10.534, 8.888, 10.071], [9.017, 6.879, 10.694], [9.361, 3.34, 5.541], [0.924, 1.578, 5.414], [7.606, 2.42, 8.151], [9.434, 7.773, 8.059], [8.337, 8.736, 5.74], [9.997, 7.455, 9.522], [4.711, 6.505, 7.389], [2.864, 3.78, 10.404], [7.852, 10.403, 7.655], [6.408, 0.557, 10.81], [9.651, 4.77, 6.285], [9.295, 4.494, 7.857], [0.66, 6.374, 9.247], [6.132, 10.405, 5.697], [3.072, 6.178, 5.455], [9.227, 4.81, 12.434], [4.128, 8.732, 5.925], [7.008, 7.414, 7.475], [8.808, 6.131, 5.95], [6.715, 4.896, 8.239], [2.352, 7.602, 7.521], [9.592, 9.155, 18.56], [8.712, 0.802, 5.299], [0.329, 8.324, 12.659], [2.51, 1.845, 7.61], [8.774, 0.942, 9.921], [8.562, 7.115, 13.432], [0.35, 3.523, 10.922], [8.686, 2.234, 22.182], [0.598, 5.624, 16.998], [3.206, 11.014, 18.042], [4.617, 5.857, 18.541], [2.002, 2.24, 18.407], [8.656, 3.985, 20.228], [9.432, 7.279, 16.394], [4.712, 2.041, 14.891], [1.001, 9.22, 22.256], [4.624, 9.229, 18.615], [2.035, 0.857, 16.361], [4.867, 10.723, 16.594], [4.81, 5.722, 20.712], [8.689, 9.226, 22.192], [8.653, 10.974, 20.236], [2.064, 3.422, 12.939], [5.93, 3.976, 20.416], [3.44, 2.227, 22.194], [8.659, 7.484, 20.226], [4.543, 2.254, 18.387], [0.686, 7.479, 20.426], [8.384, 3.833, 18.142], [2.108, 9.307, 18.122], [9.797, 5.821, 18.567], [3.442, 9.218, 22.182], [7.4, 7.476, 21.808], [2.011, 5.662, 18.461], [10.066, 5.73, 20.713], [9.784, 2.198, 18.611], [1.7, 7.195, 16.504], [7.394, 3.98, 21.808], [3.407, 7.456, 20.234], [8.36, 7.372, 18.158], [0.549, 2.29, 16.862], [10.066, 9.225, 20.725], [3.4, 10.979, 20.237], [3.401, 3.967, 20.228], [3.44, 5.713, 22.188], [10.066, 2.228, 20.72], [0.999, 2.228, 22.25], [0.996, 5.728, 22.246], [7.397, 10.978, 21.816], [3.087, 7.51, 18.072], [7.261, 0.704, 13.126], [0.678, 3.978, 20.43], [2.151, 10.974, 21.825], [6.25, 9.223, 22.24], [0.679, 10.975, 20.442], [5.731, 2.451, 16.651], [3.128, 3.966, 18.103], [6.245, 5.727, 22.237], [7.206, 9.218, 17.653], [8.686, 5.734, 22.179], [8.876, 0.997, 14.519], [5.716, 10.892, 14.334], [4.37, 7.784, 16.578], [7.242, 2.058, 18.14], [2.149, 7.47, 21.819], [7.988, 7.927, 15.045], [2.188, 9.532, 14.275], [4.809, 2.227, 20.718], [9.613, 0.718, 16.614], [6.247, 2.233, 22.241], [4.614, 4.283, 16.687], [7.199, 1.365, 15.565], [4.818, 9.222, 20.715], [8.44, 10.902, 18.169], [5.925, 10.977, 20.431], [6.992, 4.104, 16.634], [2.15, 3.974, 21.817], [5.932, 7.472, 20.417], [7.255, 5.606, 18.607], [6.262, 9.082, 15.138], [2.818, 8.225, 11.927], [1.775, 3.985, 16.521], [2.466, 1.57, 13.957], [5.518, 9.065, 16.934], [5.938, 5.491, 17.295], [9.756, 3.97, 16.694], [6.931, 5.951, 12.006], [0.146, 1.894, 14.712], [0.702, 9.252, 16.164], [9.092, 9.55, 14.776]]}, "run_times": ["melt and quench of 2 cells with the learned potential PET-MAD, 64 runs (155 atoms): 2,180 to 5,433 s each on 4 vCPUs (AMD EPYC, Intel Xeon).", "r²SCAN relaxation, 128 runs (155 atoms): 104 to 811 s each on 16 vCPUs (AMD EPYC, Intel Xeon).", "HSE06 single point, 4 runs (155 atoms): 494 to 588 s each on 16 vCPUs (AMD EPYC)."]}